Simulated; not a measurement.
{"formula": "ZnS", "space_group": "P6_3mc", "property": "barrier to an ion's migration", "of": {"ion": "Zn", "charge": 2, "mechanism": "vacancy", "path": "the easiest"}, "method": {"name": "r²SCAN in a supercell, on paths from nudged elastic bands in the learned potential PET-MAD", "program": "The DFT code, with UPET 0.3.1 and ASE 3.30 for the paths", "known_error": "For doubly charged ions in crystals without moments we have compared only four barriers with measurements, which plain r²SCAN missed by 0.1 to 0.3 eV, three of them too low."}, "notes": ["The barrier is the least energy, above the lowest form of one isolated vacancy, at which the hops that were found join into an endless path. The energy to make the vacancy, its binding to other defects, and zero-point motion are left out.", "The supercell has 108 atoms and repeats every 11.4 Å, with the crystal's lattice held. The vacancy is made by removing Zn²⁺, against a uniform background charge, so no polaron goes with it.", "The potential's own figures, the neighbours at the saddle and the size corrections come from structures that the learned potential PET-MAD relaxed and DFT didn't. The potential was trained on r²SCAN, and has no notion of charge.", "Each energy has its own size correction, for the strain between the defect and its periodic copies, which the potential finds in a cell of 324 atoms.", "An element's sites are numbered in the order in which the structure lists them.", "The search follows a limited number of forms and hops, and can miss a lower path.", "Fixed settings of the search for hops, unless a run says otherwise: BFGS relaxes the defect's forms to 0.015 eV/Å or for 150 steps, whichever comes first. Each hop is first relaxed halfway along, in up to 5 of the roomiest ways past the atoms in between. Only hops that may bear on a barrier, and a few more, get a band, by one of those ways. Another way gets one only if its middle lies below that band's top, so a lower way can be missed. A band starts with 5 to 9 images between its ends, and has springs of 1 eV/Å² and the improved tangent. FIRE moves it to 0.3 eV/Å or for 25 steps, and then, with its top image climbing and looser limits for the others, to 0.04 eV/Å or for 80 steps. A band that passes a resting place is split there. A top image that hasn't settled is then moved on its own, by BFGS. A hop is given up if its ends relax to other places, if over 0.12 eV/Å is left on its top image, or if an atom jumps over 2.2 Å between images. In a larger cell BFGS relaxes each form and saddle to 0.01 eV/Å or for 110 steps, with a saddle kept from moving along its band. Any band still running 120 minutes into the search is stopped, and so is any relaxation at 180 minutes.", "Fixed settings of DFT's correction of a hop: it takes up to 10 quasi-Newton steps, which start from the potential's force constants and move no atom over 0.2 Å. They end once the next is predicted to change the energy by under 0.02 eV, or 0.06 after the last that is allowed, and that change is added. A saddle whose first forces reach 0.15 eV/Å (rms) is also tested by a step off it, if any step is left.", "The remaining notes are on the crystal's structure and ground state.", "The gap in r²SCAN is typically 20 to 30% too narrow, by our tests."], "values": {"barrier_eV": 1.21, "path_crosses_the_crystal": "in the ab plane", "hops_calculated_in_DFT": [{"between": "Zn3 and Zn2", "length_Å": 3.81, "direction": "along ⟨2 −2 1⟩", "saddle_above_the_lowest_form_eV": 1.21}, {"between": "Zn1 and Zn2", "length_Å": 3.81, "direction": "along ⟨2 −2 1⟩", "saddle_above_the_lowest_form_eV": 1.21}, {"between": "Zn1 and Zn1", "length_Å": 3.81, "direction": "along a", "saddle_above_the_lowest_form_eV": 1.24}, {"between": "Zn3 and Zn1", "length_Å": 3.81, "direction": "along ⟨2 −2 1⟩", "saddle_above_the_lowest_form_eV": 1.25}, {"between": "Zn3 and Zn3", "length_Å": 3.81, "direction": "along a", "saddle_above_the_lowest_form_eV": 1.26}, {"between": "Zn2 and Zn2", "length_Å": 3.81, "direction": "along a", "saddle_above_the_lowest_form_eV": 1.26}], "energy_above_the_lowest_form_eV": {"Zn3": 0.0, "Zn1": 0.0, "Zn2": 0.02}, "neighbours_of_the_moving_ion": {"at_the_limiting_saddle": "1 S at 2.21 Å, 4 more S at 2.60 to 2.67 Å and 2 Zn at 3.02 Å", "nearest_other_atom_there": "S at 3.52 Å", "nearest_S_there_had_they_not_moved": "1.93 Å", "nearest_S_when_it_is_on_its_lattice_site": "4 at 2.33 Å"}, "size_correction_in_the_barrier_eV": 0.04, "by_the_learned_potential_alone": {"barrier_eV": 1.19, "energies_along_the_limiting_hop_without_size_correction_eV": [0.0, 0.21, 0.68, 1.1, 1.23, 1.02, 0.59, 0.21, 0.03], "limiting_hop_bows_by_Å": 0.6}}, "structure": {"cell": {"a": 3.81, "c": 18.689}, "sites": [["Zn", "2a", 0, 0, 0], ["Zn", "2b", "1/3", "2/3", 0.1668], ["Zn", "2b", "1/3", "2/3", 0.8332], ["S", "2a", 0, 0, 0.1251], ["S", "2b", "1/3", "2/3", 0.2916], ["S", "2b", "1/3", "2/3", 0.9581]], "relaxed_in": "r²SCAN", "starting_structure": "a calculated one from the Materials Project"}, "ground_state": {"method": "r²SCAN", "program": "dft", "energy_above_hull_meV_per_atom": 0, "magnetic_order": "none"}, "notes_on_the_results": {"notes": ["As the potential relaxes it, without DFT, the vacancy is lowest at Zn3. It is as low at Zn1 and 0.03 eV higher at Zn2.", "For the lowest vacancy, the limiting saddle, the other forms and 3 of the other saddles, DFT's energy is that of a structure which the potential relaxed and DFT didn't, since DFT's forces on it were already small.", "On the potential's vacancy and saddle, r²SCAN found forces of 0.04 eV/Å (rms), for which the change from relaxing, under 0.02 eV, was only estimated.", "Of 9 candidate hops, the potential has a finished band for 6. Those with no finished band include one from Zn3 to Zn1, of 5.39 Å, whose roughly relaxed middle lies at 2.01 eV.", "Joining hops into one network in all three directions takes 1.25 eV, by a calculation that rests partly on structures which only the potential relaxed.", "In the supercell the potential has 1.13 eV for the saddle that limits its own easiest path, and on the same structures, with no atom moved, a second potential, PET-OMat, has 1.11 eV."]}, "run_times": {"this_property": ["The learned potential PET-MAD, relaxations and nudged elastic bands for a vacancy's hops, then single points of the smaller cell in PET-OMat (107 atoms, at least 6 paths, minima and saddles relaxed again with 323 atoms): 4.8 min on 16 vCPUs (AMD EPYC).", "The learned potential PET-MAD, finite-difference Hessian to precondition DFT's steps, 9 runs (107 atoms): 71 to 98 s each on 4 vCPUs (Intel Xeon), summing to 14 min.", "r²SCAN single point, 11 runs (107 atoms, 1 k-point, charged cell): 13 to 21 s each on 16 vCPUs (AMD EPYC), summing to 3.2 min.", "Together these used 3.0 vCPU-hours."]}}